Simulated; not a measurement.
{"fragment": "SiH2Cl2", "formula": "SiH2Cl2", "covered_by": "Cl*, 10 in the cell, or 6.3 a nm²", "face": "PtSi(011)", "about": "Part of a network of reactions for the thermal atomic layer deposition of PtSi on itself. The slab was cut from the crystal at rev-vdW-DF2's lattice (a = 5.657, b = 3.626, c = 5.967 Å), and is 8.2 Å thick, with its lowest 50% of atoms held and Si outermost. In rev-vdW-DF2 it had the lowest surface energy of 37 endings of 9 low-index faces that aren't polar, each in its smallest cell, at chemical potentials midway between those of the film's equilibria with its two neighbouring solids. In rev-vdW-DF2's tests of this slab with Cl, CO and an adatom, a finer k-mesh than the energies' moved an energy of adsorption by up to 0.02 eV (1.4%), and more held layers by 0.11 eV (9.7%), where the percentages are of those energies' mean size.", "method": "Plane-wave PAW DFT in our DFT code. rev-vdW-DF2 made the structures and vibrations, from starts that learned potentials proposed, and r²SCAN+rVV10, optB88-vdW and RPBE are single points on those structures. optB88-vdW is close kin to rev-vdW-DF2, so their agreement shows little. RPBE has no dispersion, so it binds large fragments too weakly, to the slab and to each other. A star marks what is adsorbed. Energies are electronic, with no zero-point energy unless they say so. PET-MAD ran with D3 dispersion. The slab is Pt48Si48, with its lowest 48 atoms held, in a cell of 1.58 nm² by 27.5 Å, with a dipole correction. Its k-mesh is 2×2 shifted for structures and 2×2 shifted for energies, which are extrapolated from a Gaussian smearing of 0.2 eV. Each energy had a search for lower electronic states. rev-vdW-DF2's also tested for a magnet, and the other methods have spin only where it found one. In a bond or a structure the slab's atoms are marked (s) and the layer's (l), and z is from the slab's highest atom under the layer alone. Atoms count as bonded within 1.22 times the sum of their covalent radii plus 0.1 Å, and hollows of different stacking aren't told apart. Wavenumbers are with the slab held still, so by the reduced mass the stretch of a bond to one of its atoms is too low, by up to about half where that atom is much the lighter. The layer is held still too, so the stretch of a heavy atom's bond to one of its light atoms can be several times too low. The layer's copies are spectators, and whatever the equation names is added to them. Every structure has that same count, which stay whole on the slab but are arranged anew, and its energy is taken against the layer alone, as its own search arranged it, which needn't be the lowest way. What is added can squeeze the spectators into the rest of a small cell, which can cost more than on a wide face at this coverage. Only a metal atom that is added, bare or in a complex, may bond to spectators, and not if one of its ligands is their like. Any other bond to one counts as another species, and so as another step. Whether such a layer would form, or last at a process's temperature, isn't tested here.", "the_layer_alone_in_rev-vdW-DF2": {"copies_by_their_bonds": {"Cl to 1 Si": 8, "Cl to 1 Pt and 1 Si": 2}}, "known_errors": ["Against 9 binding energies of H, O and small molecules on Ru, Rh and Ir, derived from measurements, the mean absolute error was 0.33 eV (29% of the mean size) in rev-vdW-DF2, 0.49 (43%) in r²SCAN+rVV10, 0.33 (29%) in optB88-vdW and 0.29 (25%) in RPBE. In rev-vdW-DF2, all of them were too strong. RPBE's error is mostly that of NH₃ and two alkanes, which it binds too weakly or not at all. In rev-vdW-DF2, 7 differences between them of over 0.2 eV (0.61 on average) were 25% off, and 100% had the right sign. So rev-vdW-DF2 missed our pass mark (0.2 eV and 25%, with differences under 50% off and 85% right in sign). Trends between faces are barely tested. No measured case had a halogen, a precursor or a large ligand, or was on Mo or a compound.", "That check is of clean faces. Among spectators only two values were checked, water's binding among O on Ru and CO's barrier to burning among O on Rh (with 0.44 of a layer, against the measured 0.5), and the mean absolute error was 0.18 eV (20% of the mean size) in rev-vdW-DF2, 0.33 (37%) in r²SCAN+rVV10, 0.18 (21%) in optB88-vdW and 0.27 (30%) in RPBE. These are too few for a pass.", "A lower arrangement may exist. A fragment that is no step's reactant has seldom had such a start.", "Of 161 random states and tops on covered faces, a search twice as long from another seed found one lower by over 0.1 eV for 29 (18%), by 1.12 eV at most, and only a higher one for 25. It found one for 1 of the 2 that had none.", "In 14 random cases with no spin in the narrower cells, VASP's r²SCAN+rVV10 gave the saddles' heights over their two ends within 0.008 eV of this program's on average (1.0% of their mean size), and 0.04 eV at worst."], "search": "The learned potential PET-MAD relaxed 112 starts, and then 64 changes to the lowest. The starts brought the free molecule down onto the layer or into a hole in it, or took its poses from the clean face, so a lower form may lie behind a barrier. Another learned potential relaxed the lowest again. DFT relaxed 5 of the proposed structures.", "reaction": "SiH2Cl2(g) → SiH2Cl2*", "its_energy_eV": {"covered": {"rev-vdW-DF2": -0.28, "r²SCAN+rVV10": -0.31, "optB88-vdW": -0.41, "RPBE": 0.23, "range": "0.64 eV, 208% of their mean size (0.13 eV without RPBE)", "signs": "differ, but only by RPBE's"}, "clean": {"rev-vdW-DF2": -0.36, "r²SCAN+rVV10": -0.4, "optB88-vdW": -0.46, "RPBE": 0.22}}, "rise_from_the_clean_face_eV": {"rev-vdW-DF2": 0.08, "r²SCAN+rVV10": 0.09, "optB88-vdW": 0.05, "RPBE": 0.0, "range": "0.09 eV, of values near zero (0.04 eV without RPBE)", "signs": "too near zero to tell"}, "in_rev-vdW-DF2": {"bonded": "it lies clear of the slab", "bonded_on_the_clean_face": "no bond to the slab", "bonds_to_the_slab_Å": "none, and the nearest contact is 3.55 Å", "own_bonds_Å": {"Cl1–Si2": 2.06, "Si2–H3": 1.48, "Si2–H4": 1.48, "Si2–Cl5": 2.06}, "bader_charge_e": -0.01, "bader_charges_e": {"Cl1": -0.74, "Si2": 2.75, "H3": -0.63, "H4": -0.64, "Cl5": -0.74}, "work_function_eV": {"the_layer_alone": 5.53, "with_it": 5.75}, "wavenumbers_cm-1": "20 30 37 41 61 118 179 497 550 598 708 835 912 2198 2220", "to_the_nearest_spectators_Å": ["Si2–Cl(l) 3.48", "Cl5–Cl(l) 3.61", "Si2–Cl(l) 3.64"], "structure_Å": "Cl1 0.00 0.00 4.50; Si2 -1.42 -1.23 3.64; H3 -1.00 -2.64 3.83; H4 -1.58 -0.83 2.23; Cl5 -3.22 -0.96 4.61; Cl(l) 1.22 -2.07 1.54; Cl(l) -3.94 0.93 1.62; Cl(l) -3.54 -3.39 1.64"}, "notes_on_the_results": {"doubts": ["SiH2Cl2*, with the layer, moves an atom of the slab by about 0.79 Å, so it doesn't simply lie on the face as that was cut."]}, "run_times": ["a search for a fragment's layers with the learned potential PET-MAD (120 atoms): 2,849 s on 16 vCPUs (AMD EPYC).", "anneals by molecular dynamics, and relaxations with a learned potential, and not DFT (106 atoms): 111 s on one shared H100.", "relaxations with a learned potential, and not DFT, 2 runs (106 to 111 atoms): 1 to 2 s each on one shared H100.", "rev-vdW-DF2 relaxation of a slab in our DFT code, 10 runs (106 to 111 atoms): 118 to 488 s each on 16 vCPUs (AMD EPYC, Intel Xeon).", "rev-vdW-DF2 single point on a slab in our DFT code, with a search for lower electronic states, 4 runs (106 to 111 atoms): 56 to 606 s each on 16 vCPUs (AMD EPYC, Intel Xeon).", "a search for a fragment's poses with the learned potential PET-MAD (101 atoms): 426 s on 16 vCPUs (Intel Xeon).", "a search for a fragment's poses among spectators with the learned potential PET-MAD (111 atoms): 530 s on 16 vCPUs (AMD EPYC).", "r²SCAN+rVV10 single point on a slab in our DFT code, with a search for lower electronic states, 2 runs (106 to 111 atoms): 181 to 271 s each on 16 vCPUs (AMD EPYC).", "optB88-vdW single point on a slab in our DFT code, with a search for lower electronic states, 2 runs (106 to 111 atoms): 68 to 74 s each on 16 vCPUs (AMD EPYC).", "RPBE single point on a slab in our DFT code, with a search for lower electronic states, 2 runs (106 to 111 atoms): 40 to 56 s each on 16 vCPUs (AMD EPYC, Intel Xeon).", "rev-vdW-DF2 force constants of an adsorbate by finite differences in our DFT code (111 atoms): 2,090 s on 16 vCPUs (Intel Xeon)."]}